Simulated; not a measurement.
{"formula": "MgVF4", "space_group": "Cmmm", "property": "orbital make-up of the electronic states", "method": {"name": "r²SCAN+U (U = 1 eV on V), with Löwdin's projections of the states", "program": "our DFT code", "known_error": "In our tests on eleven compounds of Cr to Ni, VASP's U, which acts on other orbitals than our DFT code's, gave the d states 1 to 9 points more of the valence edge, in one made the lowest empty state another band's, and moved the d states' centre up by up to 0.4 eV and the anion's p down by up to 0.6 in the five where those were compared, while another choice of orbitals often changes a share by 10 to 60% of itself."}, "notes": ["Our DFT code projects the states on free atoms' orbitals, made orthogonal by Löwdin's method, and our own script averages over energy, so counts and shares are approximate.", "A shell's centre is the mean energy of the middle 80% of its filled states, over all its element's atoms, and its marks are the means around their 10% and 90% points. Its count includes its share of the bonds, so a formally empty shell has one too.", "What a shell has below the lowest energy that is counted, as in the 2s bands of N, O and F, is left out, so its count can be short.", "Energies are from the valence-band top, and states are counted down to −12 eV. A shell may have gaps between its marks, so its centre is a mean and needn't be a level. Weight in a distant band can pull a mark far out, and the centre too.", "The U lowers the filled states of the shell that it acts on and raises the empty ones, so these figures depend on its size.", "The shares of the highest filled and the lowest empty state are means over any states that are degenerate with them. Those within 0.3 eV can differ, since a flatter band nearby can outweigh that state.", "The remaining notes are on the crystal's structure and ground state.", "In our tests on five chlorides and bromides, the gap in r²SCAN with a U was up to 1.5 eV too narrow. We have tested no fluoride, whose gap may be several eV too narrow.", "r²SCAN+U can choose the wrong magnetic order, or give one to a crystal that really has none."], "caution": "Some of these results are doubtful; see the notes after them.", "values": {"filled_shells": {"V 3d": {"electrons_per_atom": 3.4, "centre_eV": -0.75, "lower_mark_eV": -6.7, "upper_mark_eV": 0.0}, "F 2p": {"electrons_per_atom": 5.8, "centre_eV": -6.49, "lower_mark_eV": -7.8, "upper_mark_eV": -5.5}}, "shares_within_0.3_eV_of_the_valence_band_top_percent": {"V 3d": 93, "F 2p": 7, "the rest": 1}, "shares_within_0.3_eV_of_the_conduction_band_bottom_percent": {"F 2p": 1, "the rest": 98}, "shares_of_the_highest_filled_state_percent": {"V 3d": 92, "F 2p": 8, "the rest": 1}, "shares_of_the_lowest_empty_state_percent": {"the rest": 100}}, "structure": {"cell": {"a": 6.733, "b": 6.71, "c": 3.103}, "sites": [["Mg", "2a", 0, 0, 0], ["V", "2c", 0.5, 0, 0.5], ["F", "4g", 0.2931, 0, 0], ["F", "4j", 0, 0.1896, 0.5]], "relaxed_in": "r²SCAN+U (U = 1 eV on V)", "starting_structure": "a calculated one from the Alexandria database"}, "ground_state": {"method": "r²SCAN+U", "program": "our DFT code", "energy_above_hull_meV_per_atom": 5, "magnetic_order": "antiferromagnetic"}, "notes_on_the_results": {"notes": ["The rest of the states lies in shells that aren't named, such as most elements' outer s, or in no orbital, as between the atoms. At the conduction-band bottom it is so large that the named shells are a poor description. Most metals' empty p shells aren't projected on, so their neighbours' counts and shares take in part of that weight."]}, "run_times": {"this_property": ["Our DFT code, r²SCAN+U single point with density of states (12 atoms, 150 k-points, 1,452-point k-mesh for the density of states, spin-polarised): 46 s on 16 vCPUs (AMD EPYC)."]}}